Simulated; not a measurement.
{"formula": "BaAl2Ge2O8", "space_group": "C2/c", "property": "point defect", "of": {"defect": "Al vacancy", "site": ["Al", "8f", 0.1367, 0.4305, 0.8914]}, "method": {"name": "r²SCAN supercell at one k-point, searched from several starting structures in PBEsol, corrected for its size, and set against HSE06's band edges", "program": "VASP 6.6.1, with our DFT code for the band edges and the permittivity, and pydefect 0.10.1 for the correction", "known_error": "This sort of defect wasn't checked systematically, but donors' levels deeper than 0.1 eV were 0.4 eV from measured ones on average, and anion vacancies' 0.6 eV; formation energies were 0.5 eV off for Schottky and Frenkel pairs, nearly all in halides, and a like calculation of neutral oxygen vacancies was 0.8 eV off."}, "notes": ["Only the nearest neighbours are listed, so longer bonds may be left out.", "The remaining notes are on the crystal's structure and ground state.", "A real form can lie above another if it is made at high pressure or temperature. DFT can also misrank two forms, as r²SCAN puts rutile above anatase, and hcp Co above bcc.", "The gap in r²SCAN is typically 20 to 30% too narrow, by our tests."], "caution": "Some of these results are doubtful; see the notes after them.", "values": {"stable_charges": null, "transition_levels": null, "formation_energy_with_fermi_level_at_valence_band_top_eV": null, "formation_energy_with_fermi_level_in_mid_gap_eV": null}, "structure": {"cell": {"a": 13.64, "b": 13.405, "c": 8.829, "beta": 100.95}, "sites": [["Ba", "8f", 0.1843, 0.2497, 0.2112], ["Al", "8f", 0.0769, 0.1308, 0.5255], ["Al", "8f", 0.1367, 0.4305, 0.8914], ["Ge", "8f", 0.0769, 0.3677, 0.5228], ["Ge", "8f", 0.1389, 0.0693, 0.8946], ["O", "8f", 0.0518, 0.3742, 0.9916], ["O", "8f", 0.0524, 0.1238, 0.9919], ["O", "8f", 0.1053, 0.2489, 0.4606], ["O", "8f", 0.1226, 0.4408, 0.3889], ["O", "8f", 0.1267, 0.059, 0.3921], ["O", "8f", 0.142, 0.1192, 0.7142], ["O", "8f", 0.1425, 0.3809, 0.7107], ["O", "8f", 0.249, 0.3826, 0.9987]], "relaxed_in": "r²SCAN", "starting_structure": "a measured one from the Crystallography Open Database"}, "ground_state": {"method": "r²SCAN", "program": "our DFT code", "energy_above_hull_meV_per_atom": 8, "magnetic_order": "none"}, "notes_on_the_results": {"notes": ["Charges from +3 to −3 were calculated, in a supercell of 104 atoms whose images lie 12.1 Å apart. There, at one mean-value k-point, away from Γ, VASP relaxed 55 defect structures with PBEsol, and then, with r²SCAN, the best at each charge that the defect held. A relaxation stops, often at its first step in the second functional, once it is predicted to gain under 4 meV more in the first or 8 meV in the second, and that gain is counted. One that runs out of steps may have up to 50 meV left. The size correction (after Kumagai and Oba) uses a static permittivity of 6.1 to 9.1 by axis. Of two sites it is on the one that is lowest at a charge of −3, by 0.00 eV in PBEsol. Its other charges were started only there, and on another site its levels may differ.", "The band edges are HSE06's, by our DFT code, 5.9 eV apart. Aligned by the mean electrostatic potential, HSE06's valence-band top lies 0.84 eV below r²SCAN's, and its conduction-band bottom 0.32 eV above r²SCAN's, whose gap is 4.77 eV with the supercell's settings. Unless it is said below, a deep level stays put while those edges move, so its depth changes by that edge's shift.", "The defect's levels aren't settled, since at a charge of −1 a run didn't finish or didn't settle.", "The study goes on without counting those runs of the defect, so none of the numbers below is settled. As the Fermi level rises through the gap, the defect's charge goes from +2 to +1, then 0, then −1, then −2, then −3. (+2/+1) lies 0.89 eV above the valence-band top and 5.04 eV below the conduction-band bottom. (+1/0) lies 2.10 eV above the valence-band top and 3.82 eV below the conduction-band bottom. (0/−1) lies 2.97 eV above the valence-band top and 2.95 eV below the conduction-band bottom. (−1/−2) lies 3.41 eV above the valence-band top and 2.51 eV below the conduction-band bottom. (−2/−3) lies 4.12 eV above the valence-band top and 1.80 eV below the conduction-band bottom.", "At a charge of −3, one O atom nearby moves 1.0 Å, and then has 2 Ge at 1.74 to 2.12 Å, while 3 other O atoms move 0.5 to 0.6 Å. At a charge of −2, with one unpaired electron and 79% of the atoms' spin on one O, one O atom nearby moves 1.1 Å, and then has 2 Ge at 1.76 to 1.95 Å, while one other O atom moves 0.6 Å towards the site. At a charge of −1, one O atom nearby moves 1.0 Å, and then has 1 O at 1.47 Å, while 2 other O atoms move 0.6 to 0.8 Å. At a charge of 0, with one unpaired electron and 97% of the atoms' spin on two O, one O atom nearby moves 1.7 Å, and then has 1 O at 1.35 Å, while 2 other O atoms move 0.9 to 1.4 Å. At a charge of +1, one O atom nearby moves 2.0 Å, into the empty site, and then has 2 O at 1.44 to 1.49 Å, while one other O atom moves 1.4 Å.", "Formation energy, not settled: 5.22 eV with the Fermi level in mid-gap (2.23 eV at the valence-band top and −2.05 eV at the conduction-band bottom), under the conditions of growth that favour the defect most, with a chemical potential, counted from the element at 0 K, of −6.73 eV for Al, in equilibrium with O₂ gas at 1000 K and 1 bar, solid BaGe₄O₉ from the Materials Project and solid BaGeO₃ from OQMD. Under the conditions that favour it least, it costs 2.73 eV more. Where the energy is below zero, the defect would form until it had moved the Fermi level.", "At a charge of −1 the defect can capture a hole from the valence-band top, which frees 2.97 eV. Its luminescence isn't settled, since its levels aren't, so these numbers are only for information. The atoms then rearrange, by 13.2 amu^½ Å in mass-weighted distance, and give 1.59 eV to phonons, so the emission peaks at 1.38 eV. Of that relaxation, 0.38 eV is the correction for the cell's size, mostly for the ions' polarisation beyond it. The motion and its forces are only those within the cell. An atom moves by 1.5 Å or more, so that distance is too long if a like site lies nearer. By the forces that set off that motion, the phonons' mean energy is 37 meV, and so the Huang–Rhys factor is 43. That makes the band 0.57 eV wide at half its height in the cold, and 0.73 eV at 300 K. The two states' parabolas cross 0.30 eV up, which is the classical barrier to capture without light. Any error in HSE06's gap passes into these energies.", "At a charge of +3, 0 and −1 at least one starting structure didn't settle, or rearranged the whole cell, and is left out. At a charge of −1 or above, the vacancy's holes can bond the anions around it in many ways. So further starting structures brought those anions together, or moved one towards the empty site. The most promising new structures, if any, were also relaxed in r²SCAN, and count where it finds them clearly lower. A still lower one isn't ruled out.", "The remaining notes are on the crystal's structure and ground state.", "The crystal lies 8 meV per atom above another structure of this formula, one built by analogy with a form of BaAl₂Si₂O₈, in space group P2_1/c."]}, "run_times": {"this_property": ["Our DFT code, r²SCAN single point (52 atoms, 12 k-points): 11 s on 16 vCPUs (AMD EPYC).", "Our DFT code, HSE06 single point (52 atoms, 8 k-points): 2.9 min on 32 vCPUs (AMD EPYC).", "Our DFT code, r²SCAN single point with band energies (52 atoms, 30 k-points, bands at 4 k-points): 19 s on 16 vCPUs (AMD EPYC).", "Our DFT code, r²SCAN DFPT Γ-point phonons, permittivity and Born charges with their ground state (52 atoms, 12 k-points, further k-points of its own for the field's response): 3.9 min on 16 vCPUs (AMD EPYC).", "pydefect, finite-size charge corrections, 60 runs: 2 to 5 s each on 4 vCPUs, summing to 2.3 min.", "Its runs, timed or not, include those on the perfect crystal, and any on an element, but not those behind its hull of competing phases."]}}